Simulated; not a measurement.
{"material": "amorphous SiO₂/largely crystalline HfO₂ with an oxide layer of 75% Mg and 25% Sc", "family": "dipole layers between amorphous silica and largely crystalline hafnia", "design": {"dopant": "Mg", "codopant": "Sc", "share": 25}, "added_cations_1e14_per_cm2": {"Mg": 5.44, "Sc": 1.81}, "method": "Learned potentials made this structure. NEP89 quenched the two films, and PET-MAD relaxed them, and then, with every mass set to 25 u, melted the middle of the stack at 5000 K, held it at 3200 K for 4.5 ps, cooled it to 1400 K in 9 ps and then to 100 K, and relaxed it. r²SCAN at 500 eV (PAW, Γ point, dipole correction) then relaxed it for up to 12 steps, towards 0.12 eV/Å. Atoms tagged 0 stayed where the potentials put them, and those tagged 2 moved as one body. The undoped stacks' and crystalline oxides' values were calculated beforehand in the DFT code, with the same PAW files. A threshold shift is the vacuum step of a blank, which is the same stack with a layer of HfO₂, less this stack's.", "check_against_measurements": "This method missed its check: for six elements, differences between mean shifts were 0.32 V off, where 0.25 was allowed and predicting no change gives 0.44. That supports a large change's direction, and not its size. The other quantities are unchecked. Measured with Sc alone, in other stacks: −0.05 V for a whole film of its oxide, with fixed charge taken out (Adachi et al., ECS Transactions 11(4), 157, 2007).", "limits": "There is no silicon channel, gate metal or fixed charge, and the layer was put at the interface by hand. The potentials have no explicit long-range electrostatics. PET-MAD's energies favour large dipoles more than r²SCAN's do, so it probably exaggerates differences between layers. The slab's free faces can set its gap. The melt's height is fixed by an assumed volume for each oxide, which the added thickness mostly repeats.", "note": "This is one small glass. Its step scatters from glass to glass by 0.6 to 1.2 V, depending on the layer, so only the mean of many is a prediction. A state's shares are as the DFT code divides it among the atoms, and another division would give other shares.", "zero_of_the_shifts": "The blank only adds HfO₂ to HfO₂, which should shift nothing, yet its vacuum step lies 0.26 ± 0.05 V from that of the stack with no layer, for an unknown cause. So the zero of these shifts is unsure by about that much, and those from the blank were mostly more negative than the measured ones.", "threshold_shift_of_all_cells_V": {"mean": -0.385, "standard_error": 0.079, "cells": 128, "mean_from_the_stack_with_no_layer": -0.121}, "r2SCAN": {"vacuum_step_hafnia_less_silica_eV": -1.895, "slab_gap_eV": 3.869, "highest_filled_state_shares": {"O": 0.95, "Si": 0.04, "Hf": 0.0, "Mg": 0.01, "Sc": 0.0}, "lowest_empty_state_shares": {"O": 0.46, "Si": 0.01, "Hf": 0.49, "Mg": 0.02, "Sc": 0.02}, "threshold_shift_V": -0.049, "largest_force_left_eV_per_angstrom": 0.092, "dopants": {"Mg": {"effective_coordination_number": 4.28, "oxygen_bond_angstrom": 2.007, "share_of_its_oxygens_on_Si": 0.71, "share_of_its_oxygens_on_Hf": 0.48}, "Sc": {"effective_coordination_number": 5.21, "oxygen_bond_angstrom": 2.092, "share_of_its_oxygens_on_Si": 0.17, "share_of_its_oxygens_on_Hf": 0.83}}, "Si_O_Si_bridges": 39, "oxygens_on_one_Si": 18, "O_O_bonds": 0}, "structure_from_the_learned_potentials": {"cell_angstrom": [10.5, 10.5, 28.0], "elements": "O O O O O Si Si O Si Si Si Si O O O O O O Si O O O Si O Si Si O Si Si O O O O O O Si O O O O Si O O O O Si Si Si O O O Si Si Si O O O O O O O Si O O O Si O O Si Si O O Hf Hf O Hf Hf O Hf O O O O O Hf O O O O Hf O O Hf Hf Hf Hf Hf O Hf O O Hf Hf O O O O O O O O Hf O O Hf O Hf O O O O O Hf O O Hf O O O O O Hf O O O O Hf O Hf O O O Hf O O O O O Mg O O Mg Mg Sc Mg Sc Mg O O O Mg", "tags": "11100010101011010011110001001100010111001110101101010011110111000111000021212112221112111112212111112221211122222222222121111112212221112112122211111111111111111", "positions_angstrom": [[7.72, 0.481, 9.991], [0.935, 8.045, 8.998], [3.748, 6.588, 12.299], [3.056, 2.138, 5.164], [9.836, 2.84, 7.456], [6.588, 8.017, 8.413], [10.426, 2.93, 15.734], [6.633, 6.939, 7.209], [2.542, 8.221, 9.046], [5.746, 5.693, 6.721], [6.377, 3.525, 11.106], [9.728, 3.36, 5.902], [9.543, 9.245, 10.328], [5.824, 2.132, 14.888], [7.892, 8.933, 8.258], [1.482, 0.201, 10.935], [4.562, 0.267, 6.331], [6.863, 2.815, 7.396], [7.823, 6.381, 10.717], [1.376, 2.624, 11.97], [6.673, 8.393, 13.235], [6.609, 7.408, 10.008], [1.737, 2.535, 5.997], [1.404, 1.349, 7.073], [3.181, 6.99, 6.576], [0.254, 6.666, 9.576], [0.522, 5.616, 8.405], [4.098, 9.515, 7.197], [1.043, 6.594, 14.767], [7.162, 0.414, 12.669], [2.936, 9.624, 8.349], [5.341, 8.984, 8.087], [10.031, 4.957, 6.027], [9.674, 1.077, 11.748], [1.696, 6.51, 6.175], [0.631, 1.532, 11.021], [3.242, 8.193, 10.485], [4.812, 9.697, 12.095], [3.284, 7.019, 8.211], [5.412, 4.876, 8.082], [1.78, 2.145, 13.483], [0.4, 2.044, 9.528], [6.932, 5.02, 10.781], [1.871, 3.975, 6.766], [5.43, 3.364, 12.418], [6.883, 3.196, 5.802], [2.171, 7.032, 12.005], [4.868, 3.082, 13.936], [3.531, 8.483, 6.075], [1.579, 6.16, 13.308], [0.426, 2.668, 5.041], [5.996, 9.857, 13.178], [5.512, 3.273, 8.196], [0.095, 1.511, 8.029], [9.136, 6.472, 9.787], [0.649, 3.562, 17.058], [1.183, 6.357, 10.867], [9.924, 6.402, 14.857], [6.562, 4.777, 5.672], [1.252, 0.62, 13.62], [7.693, 2.659, 11.422], [8.752, 9.969, 9.16], [9.449, 0.382, 7.931], [4.343, 6.039, 5.996], [8.344, 2.953, 5.194], [8.049, 1.088, 11.455], [5.582, 2.964, 9.789], [8.32, 6.684, 12.211], [0.892, 5.282, 6.867], [4.426, 1.811, 5.954], [4.299, 2.592, 7.378], [5.72, 2.302, 5.106], [7.418, 1.797, 22.529], [3.856, 3.206, 18.788], [2.165, 0.654, 22.948], [8.928, 0.287, 17.449], [3.917, 1.804, 22.528], [5.602, 9.49, 19.414], [8.394, 7.622, 13.935], [2.162, 5.907, 22.956], [0.414, 3.057, 20.949], [9.165, 8.347, 22.897], [4.382, 1.638, 17.555], [2.011, 5.543, 15.549], [2.586, 0.32, 17.731], [5.67, 0.654, 22.951], [7.429, 6.625, 15.523], [2.158, 1.926, 18.798], [2.497, 9.612, 19.304], [7.592, 3.186, 18.784], [2.098, 4.362, 19.298], [0.412, 5.583, 21.141], [3.913, 7.057, 22.526], [10.483, 8.191, 18.161], [9.166, 9.715, 21.419], [1.988, 5.43, 17.539], [7.175, 8.367, 18.772], [5.715, 3.798, 19.339], [8.819, 5.727, 16.632], [5.635, 7.116, 18.201], [9.163, 5.905, 22.959], [0.414, 1.8, 22.529], [5.666, 9.718, 21.423], [4.24, 9.523, 17.21], [5.665, 5.91, 22.955], [0.613, 10.189, 17.572], [7.205, 4.508, 17.185], [3.916, 4.706, 17.432], [7.417, 0.332, 21.131], [5.664, 3.096, 22.903], [9.166, 3.092, 22.911], [2.164, 9.721, 21.419], [2.162, 8.348, 22.892], [0.414, 8.309, 20.939], [7.416, 7.054, 22.528], [0.414, 0.336, 21.133], [9.164, 4.464, 21.436], [7.424, 3.055, 20.95], [5.661, 8.35, 22.898], [8.585, 7.057, 18.22], [3.916, 8.309, 20.94], [9.078, 3.816, 15.543], [0.553, 9.929, 15.198], [4.363, 7.094, 15.439], [2.295, 7.272, 18.255], [5.667, 0.527, 16.45], [3.377, 2.426, 13.748], [7.42, 8.304, 20.941], [3.914, 5.582, 21.143], [2.43, 0.01, 15.751], [3.918, 0.335, 21.135], [5.665, 4.47, 21.433], [2.167, 3.095, 22.903], [5.32, 10.073, 14.677], [9.173, 4.28, 19.241], [9.957, 1.325, 15.882], [0.413, 7.056, 22.525], [9.553, 8.899, 16.443], [4.003, 8.248, 18.833], [9.164, 0.649, 22.949], [9.046, 9.454, 19.124], [7.417, 5.581, 21.142], [2.162, 4.468, 21.432], [3.917, 3.057, 20.946], [9.704, 9.119, 13.737], [4.928, 4.511, 14.705], [9.192, 1.734, 18.799], [1.519, 8.098, 15.238], [0.09, 9.552, 11.94], [7.283, 1.757, 17.121], [7.121, 9.754, 17.209], [5.004, 7.792, 11.381], [3.587, 5.835, 14.132], [5.467, 5.895, 16.416], [2.951, 9.815, 11.652], [0.366, 2.884, 18.972], [7.254, 3.161, 15.697], [0.949, 3.071, 14.517], [1.73, 8.522, 12.466], [0.166, 6.323, 17.35], [3.584, 8.855, 15.39]]}, "structure_after_r2SCAN": {"cell_angstrom": [10.5, 10.5, 28.0], "elements": "O O O O O Si Si O Si Si Si Si O O O O O O Si O O O Si O Si Si O Si Si O O O O O O Si O O O O Si O O O O Si Si Si O O O Si Si Si O O O O O O O Si O O O Si O O Si Si O O Hf Hf O Hf Hf O Hf O O O O O Hf O O O O Hf O O Hf Hf Hf Hf Hf O Hf O O Hf Hf O O O O O O O O Hf O O Hf O Hf O O O O O Hf O O Hf O O O O O Hf O O O O Hf O Hf O O O Hf O O O O O Mg O O Mg Mg Sc Mg Sc Mg O O O Mg", "tags": "11100010101011010011110001001100010111001110101101010011110111000111000021212112221112111112212111112221211122222222222121111112212221112112122211111111111111111", "positions_angstrom": [[7.699, 0.512, 9.967], [0.907, 8.054, 8.958], [3.692, 6.618, 12.296], [3.056, 2.138, 5.164], [9.836, 2.84, 7.456], [6.588, 8.017, 8.413], [10.368, 2.985, 15.681], [6.633, 6.939, 7.209], [2.514, 8.22, 9.024], [5.746, 5.693, 6.721], [6.339, 3.552, 11.092], [9.728, 3.36, 5.902], [9.505, 9.246, 10.319], [5.768, 2.169, 14.84], [7.892, 8.933, 8.258], [1.421, 0.214, 10.912], [4.562, 0.267, 6.331], [6.863, 2.815, 7.396], [7.801, 6.396, 10.708], [1.346, 2.658, 11.931], [6.625, 8.428, 13.223], [6.584, 7.417, 10.005], [1.737, 2.535, 5.997], [1.404, 1.349, 7.073], [3.181, 6.99, 6.576], [0.222, 6.683, 9.55], [0.522, 5.616, 8.405], [4.098, 9.515, 7.197], [0.983, 6.638, 14.735], [7.116, 0.44, 12.638], [2.936, 9.624, 8.349], [5.341, 8.984, 8.087], [10.031, 4.957, 6.027], [9.632, 1.11, 11.732], [1.696, 6.51, 6.175], [0.59, 1.556, 11.005], [3.178, 8.192, 10.479], [4.77, 9.716, 12.054], [3.284, 7.019, 8.211], [5.412, 4.876, 8.082], [1.728, 2.191, 13.447], [0.375, 2.074, 9.517], [6.907, 5.041, 10.78], [1.871, 3.975, 6.766], [5.364, 3.416, 12.383], [6.883, 3.196, 5.802], [2.123, 7.071, 11.983], [4.814, 3.126, 13.9], [3.531, 8.483, 6.075], [1.504, 6.205, 13.276], [0.426, 2.668, 5.041], [5.947, 9.889, 13.139], [5.512, 3.273, 8.196], [0.095, 1.511, 8.029], [9.104, 6.485, 9.766], [0.599, 3.617, 17.0], [1.134, 6.387, 10.853], [9.866, 6.449, 14.838], [6.562, 4.777, 5.672], [1.196, 0.667, 13.585], [7.648, 2.688, 11.433], [8.732, 9.987, 9.151], [9.449, 0.382, 7.931], [4.343, 6.039, 5.996], [8.344, 2.953, 5.194], [8.012, 1.12, 11.432], [5.564, 2.959, 9.786], [8.284, 6.708, 12.204], [0.892, 5.282, 6.867], [4.426, 1.811, 5.954], [4.299, 2.592, 7.378], [5.72, 2.302, 5.106], [7.384, 1.841, 22.466], [3.821, 3.262, 18.715], [2.132, 0.698, 22.886], [8.885, 0.345, 17.399], [3.884, 1.848, 22.466], [5.567, 9.55, 19.35], [8.341, 7.663, 13.916], [2.129, 5.952, 22.894], [0.381, 3.101, 20.887], [9.132, 8.391, 22.835], [4.346, 1.689, 17.506], [1.952, 5.584, 15.511], [2.543, 0.376, 17.673], [5.636, 0.698, 22.889], [7.377, 6.698, 15.516], [2.113, 1.986, 18.731], [2.468, 9.673, 19.251], [7.55, 3.243, 18.72], [2.055, 4.416, 19.24], [0.379, 5.627, 21.079], [3.879, 7.102, 22.463], [10.442, 8.251, 18.123], [9.132, 9.759, 21.357], [1.937, 5.49, 17.495], [7.134, 8.424, 18.704], [5.677, 3.852, 19.279], [8.77, 5.786, 16.606], [5.592, 7.179, 18.151], [9.129, 5.95, 22.896], [0.381, 1.844, 22.466], [5.633, 9.762, 21.361], [4.194, 9.577, 17.157], [5.631, 5.954, 22.893], [0.577, 10.232, 17.533], [7.147, 4.57, 17.136], [3.868, 4.761, 17.378], [7.384, 0.376, 21.068], [5.631, 3.14, 22.841], [9.132, 3.136, 22.849], [2.131, 9.765, 21.357], [2.128, 8.393, 22.829], [0.381, 8.353, 20.876], [7.382, 7.098, 22.466], [0.381, 0.38, 21.071], [9.131, 4.508, 21.374], [7.391, 3.099, 20.887], [5.628, 8.394, 22.835], [8.556, 7.114, 18.193], [3.882, 8.354, 20.877], [9.018, 3.863, 15.507], [0.51, 9.974, 15.148], [4.304, 7.138, 15.403], [2.265, 7.326, 18.205], [5.621, 0.574, 16.404], [3.32, 2.48, 13.731], [7.386, 8.348, 20.879], [3.88, 5.626, 21.08], [2.389, 0.056, 15.695], [3.885, 0.38, 21.073], [5.632, 4.514, 21.371], [2.133, 3.139, 22.841], [5.27, 10.122, 14.629], [9.13, 4.334, 19.175], [9.923, 1.38, 15.837], [0.38, 7.1, 22.463], [9.498, 8.971, 16.408], [3.966, 8.307, 18.772], [9.13, 0.693, 22.887], [8.996, 9.52, 19.078], [7.383, 5.626, 21.08], [2.129, 4.512, 21.37], [3.883, 3.101, 20.884], [9.65, 9.151, 13.71], [4.886, 4.551, 14.672], [9.155, 1.794, 18.747], [1.463, 8.137, 15.214], [0.04, 9.571, 11.92], [7.232, 1.815, 17.071], [7.08, 9.805, 17.149], [4.955, 7.797, 11.36], [3.518, 5.86, 14.117], [5.425, 5.962, 16.387], [2.909, 9.841, 11.605], [0.326, 2.924, 18.912], [7.19, 3.22, 15.65], [0.882, 3.123, 14.457], [1.69, 8.563, 12.452], [0.125, 6.39, 17.305], [3.54, 8.905, 15.336]]}, "run_times": ["melt and quench of 2 cells with the learned potential PET-MAD, 64 runs (161 atoms): 1,972 to 5,791 s each on 4 vCPUs (AMD EPYC, Intel Xeon).", "r²SCAN relaxation, 128 runs (161 atoms): 85 to 767 s each on 16 vCPUs (AMD EPYC, Intel Xeon).", "HSE06 single point, 4 runs (161 atoms): 411 to 1,130 s each on 16 vCPUs (AMD EPYC, Intel Xeon)."]}